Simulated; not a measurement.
{"formula": "RbH2PO4·H2O", "space_group": "P2_1/c", "property": "effective masses", "method": {"name": "r²SCAN without spin–orbit coupling or phonons, as the bare bands' conductivity masses, averaged over each edge's carriers at 300 K", "program": "The DFT code and BoltzTraP2 26.3.1", "known_error": "We have no test on bands as narrow as its holes', whose masses depend strongly on the functional, and whose real carriers often hop as small polarons, while in our tests the electrons' masses of 12 semiconductors were 8% off HSE06's."}, "notes": ["A carrier's mass is the harmonic mean over directions.", "The distance to the next band is the least at one k-point, among the states within 0.1 eV of the edge.", "A density-of-states mass gives the effective density of states at 300 K, and can lie under the conductivity mass where a band isn't parabolic.", "Values are capped at 50 mₑ. A heavier mass is only rough, and the interpolation's noise can make it far too light.", "Coordinates of k are in the reciprocal axes of the conventional cell.", "The remaining notes are on the crystal's structure and ground state.", "The gap in r²SCAN is typically 20 to 30% too narrow, by our tests."], "values": {"electron_mass_mₑ": 0.51, "electron_masses_by_direction_mₑ": {"at 2° from [10−1]": 0.5, "across that direction": 0.52}, "electron_density_of_states_mass_mₑ": 0.51, "effective_density_of_conduction_states_at_300_K_per_cm3": 9e+18, "conduction_bottom_at": "Γ", "distance_to_the_next_conduction_band_eV": 1.85, "hole_mass_mₑ": 44, "hole_masses_by_direction_mₑ": {"at 15° from [10−1]": 28, "along [101]": "over 50", "along b": "over 50"}, "hole_density_of_states_mass_mₑ": 20, "effective_density_of_valence_states_at_300_K_per_cm3": 2.3e+21, "valence_top_at": "zone-boundary point k = (0.5, 0, 0)", "distance_to_the_next_valence_band_eV": 0.0}, "structure": {"cell": {"a": 7.151, "b": 7.762, "c": 9.453, "beta": 104.15}, "sites": [["Rb", "4e", 0.1779, 0.2232, 0.0396], ["H", "4e", 0.0642, 0.5162, 0.2148], ["H", "4e", 0.1214, 0.5862, 0.7765], ["H", "4e", 0.3606, 0.6798, 0.4452], ["H", "4e", 0.4261, 0.5061, 0.8305], ["P", "4e", 0.3667, 0.7091, 0.1536], ["O", "4e", 0.0062, 0.5329, 0.7175], ["O", "4e", 0.2035, 0.5855, 0.1018], ["O", "4e", 0.3585, 0.6352, 0.5441], ["O", "4e", 0.3786, 0.7083, 0.8018], ["O", "4e", 0.432, 0.1219, 0.3449]], "relaxed_in": "r²SCAN", "starting_structure": "a calculated one from the Materials Project"}, "ground_state": {"method": "r²SCAN", "program": "dft", "energy_above_hull_meV_per_atom": 5, "magnetic_order": "none"}, "notes_on_the_results": {"notes": ["Holes, whose edge lies at the zone-boundary point k = (0.5, 0, 0): 27.6 mₑ at 15° from [10−1], 60 along [101] and 65 along b, with a harmonic mean of 43.9. Their density-of-states mass, with all bands and valleys, is 20.1 mₑ. At the edge's own wavevector, the next band lies 0.05 eV lower. Among the states within 0.1 eV of the edge, that vertical distance falls to zero."]}, "run_times": {"this_property": ["r²SCAN single point with band energies, 5 runs (44 atoms, 24 k-points): from 20 s (bands at 40 k-points) to 47 s (bands at 320 k-points) on 16 vCPUs (AMD EPYC), summing to 2.8 min.", "BoltzTraP2, band interpolation and Boltzmann transport (44 atoms, 11 bands, 273 irreducible k-points): 5 s on 4 vCPUs (Intel Xeon).", "Together these used 45 vCPU-minutes."]}}